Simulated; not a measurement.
{"formula": "Cr2TeSe2", "space_group": "Immm", "property": "orbital make-up of the electronic states", "method": {"name": "r²SCAN, with Löwdin's projections of the states", "program": "our DFT code", "known_error": "In our tests on 61 crystals, our DFT code and VASP agreed within 0.05 eV on a centre and 1 point on a share nine times in ten, but another choice of orbitals often changes a share by 10 to 60% of itself, and typically moves a centre by 0.1 eV, or by 0.3 for an early metal's d and 0.7 for a metal's p."}, "notes": ["Our DFT code projects the states on free atoms' orbitals, made orthogonal by Löwdin's method, and our own script averages over energy, so counts and shares are approximate.", "A shell's centre is the mean energy of the middle 80% of its filled states, over all its element's atoms, and its marks are the means around their 10% and 90% points. Its count includes its share of the bonds, so a formally empty shell has one too.", "Energies are from the Fermi level, and states are counted down to −17 eV. A shell may have gaps between its marks, so its centre is a mean and needn't be a level. Weight in a distant band can pull a mark far out, and the centre too.", "Densities of states are of both spins, and are converged to about 5%, except beside narrow peaks and in dips. Those at the Fermi level are averaged over about 0.1 eV, so beside a steep edge they take in its tail.", "The rest of the states lies in shells that aren't named, such as most elements' outer s, or in no orbital, as between the atoms. Most metals' empty p shells aren't projected on, so their neighbours' counts and shares take in part of that weight.", "These states are calculated without spin–orbit coupling, which would split Se 4p and Te 5p.", "The remaining notes are on the crystal's structure and ground state.", "Without a U, r²SCAN can turn an insulating sulfide or selenide with moments into a metal, as r²SCAN did GaV₄S₈ in our tests, though most such metals had no gap in HSE06 either.", "r²SCAN can give a metal moments that are too large, or that the real one lacks, and can choose the wrong order.", "r²SCAN's large moments on Cr made several metals' volumes over 5% too large in our tests."], "structure": {"cell": {"a": 3.759, "b": 5.042, "c": 12.216}, "sites": [["Cr", "4i", 0, 0, 0.1638], ["Te", "2b", 0, 0.5, 0.5], ["Se", "4j", 0.5, 0, 0.3033]], "relaxed_in": "r²SCAN", "starting_structure": "a calculated one from the Alexandria database"}, "values": {"filled_shells": {"Cr 3d": {"electrons_per_atom": 4.8, "centre_eV": -2.43, "lower_mark_eV": -4.7, "upper_mark_eV": -1.2}, "Te 5s": {"electrons_per_atom": 1.8, "centre_eV": -11.12, "lower_mark_eV": -11.5, "upper_mark_eV": -9.5}, "Te 5p": {"electrons_per_atom": 4.6, "centre_eV": -2.49, "lower_mark_eV": -4.7, "upper_mark_eV": -0.6}, "Se 4p": {"electrons_per_atom": 4.6, "centre_eV": -3.38, "lower_mark_eV": -5.3, "upper_mark_eV": -1.4}}, "states_at_the_fermi_level_per_eV_per_atom": 0.3, "mean_states_per_eV_per_atom_in_ranges_from_the_fermi_level": {"−1.5 to 0 eV": 0.55, "−0.3 to 0 eV": 0.37, "0 to 0.3 eV": 0.22, "0 to 1.5 eV": 0.34}, "shares_at_the_fermi_level_percent": {"Cr 3d": 48, "Te 5p": 28, "Se 4p": 15, "Te 5s": 1, "the rest": 7}, "states_at_the_fermi_level_per_eV_per_atom_of_its_element": {"Cr 3d": 0.36, "Te 5s": 0.008, "Te 5p": 0.43, "Se 4p": 0.12}}, "ground_state": {"method": "r²SCAN", "program": "our DFT code", "energy_above_hull_meV_per_atom": 114, "magnetic_order": "ferromagnetic"}, "notes_on_the_results": {"notes": ["Within 1.5 eV of the Fermi level the density of states, per eV and atom and averaged over about 0.1 eV, is highest (1.01) at the lower end of that range. Within 1.5 eV of the Fermi level it is lowest (0.19) at +0.20 eV."]}, "run_times": {"this_property": ["Our DFT code, r²SCAN single point with density of states (5 atoms, 10×10×10 k-mesh, 18×18×18 k-mesh for the density of states, spin-polarised): 70 s on 16 vCPUs (Intel Xeon)."]}}